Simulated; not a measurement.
{"formula": "CuZnF4", "space_group": "C2/c", "property": "magnetic ground state among collinear orders", "method": {"name": "r²SCAN", "program": "dft", "known_error": "On insulators without a U in our tests, it told rightly whether a magnet has a net moment or is an antiferromagnet in 124 of 135, missed measured ordered moments by 0.4 μB on average, and gave an order to 9 of 22 that really have none. Its competing phases and elements may have used one too. Put on one zero, their energies agreed within 0.13 meV per atom in nine of ten, but about one magnetic run in fifty ended in another state."}, "notes": ["The moments are spins alone, and a site's is that within a sphere whose radius is about 0.4 of its atom's shortest bond.", "A label such as F1 counts that element's sites, in the structure's order."], "caution": "Some of these results are doubtful; see the notes after them.", "structure": {"cell": {"a": 10.888, "b": 5.546, "c": 4.901, "beta": 112.82}, "sites": [["Cu", "4c", 0.25, 0.25, 0], ["Zn", "4e", 0, 0.1966, 0.25], ["F", "8f", 0.108, 0.1059, 0.6784], ["F", "8f", 0.1349, 0.3818, 0.1707]], "relaxed_in": "r²SCAN", "starting_structure": "a calculated one from the Alexandria database"}, "values": {"magnetic_order": "antiferromagnetic", "kind_of_order_is_decided_in_this_method": true, "net_moment_μB_per_formula_unit": 0.0, "site_moments_μB": {"Cu": [0.77, -0.77], "F1": [0.05, -0.05], "F2": [0.06, -0.06]}, "list_of_orders": [{"order": "the ground state's order (spins opposed in none of the Cu–Cu pairs at 3.70 Å, all at 5.03 Å and all at 6.11 Å)", "energy_meV_per_magnetic_atom": -1.8}, {"order": "spins opposed in half of the Cu–Cu pairs at 3.70 Å, half at 5.03 Å and none at 6.11 Å", "energy_meV_per_magnetic_atom": -1.6}, {"order": "spins opposed in all of the Cu–Cu pairs at 3.70 Å, none at 5.03 Å and all at 6.11 Å", "energy_meV_per_magnetic_atom": -1.1}, {"order": "spins opposed in half of the Cu–Cu pairs at 3.70 Å, none at 5.03 Å and half at 6.11 Å", "energy_meV_per_magnetic_atom": -0.9}, {"order": "parallel spins", "energy_meV_per_magnetic_atom": 0}]}, "ground_state": {"method": "r²SCAN", "program": "dft", "energy_above_hull_meV_per_atom": 34}, "notes_on_the_results": {"notes": ["By their coarse meshes of k-points, the list's energies can be several meV off.", "Learned potentials relaxed some other structures of this formula and put them higher, and DFT didn't calculate them, so one may still be lower.", "Spins are parallel out to 4.90 Å, and opposed in all of the Cu–Cu pairs at 5.03 Å and in none at 5.55 Å. The spins form alternating (100) layers, 5.0 Å apart.", "This is the lowest state found from nine collinear starts. The list's distances and energies, per Cu, are from rougher runs with fewer k-points, on the structure relaxed from parallel spins. With the full k-points, and relaxed only where that promised a gain, this state lies 1.8 meV per Cu below parallel spins. Relaxing this order promised next to no gain, so its structure is the one to which the parallel start relaxed. The list leaves out further states, from −0.5 up.", "Without a U, the gap in r²SCAN of a compound with moments on an open d shell can be several times too narrow."]}}